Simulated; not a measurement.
{"formula": "Li2Mn3AlO8", "space_group": "C2/m", "property": "relaxed structure and formation energy", "method": {"name": "r²SCAN+U (U = 1.7 eV on Mn)", "program": "dft", "known_error": "On oxides and halides with a U in our tests, it missed measured formation enthalpies by 0.03 eV per atom and volumes by 1% on average. Its competing phases and elements may have used any of our builds. Put on one zero, their energies agreed within 0.13 meV per atom in nine of ten, but about one magnetic run in fifty ended in another state."}, "notes": ["A learned potential took the relaxation's first steps, and DFT finished it. No distortion of lower symmetry was looked for, except any that an order of spins or orbitals brings, so the crystal may be unstable against one.", "The hull is built from a list of measured and predicted phases of these elements, in the same method. Most of those were relaxed by a learned potential and then loosely by DFT, which in a few left the potential's cell as it was.", "The energies of the metals with a U, and of O₂, F₂ and Cl₂, each have a shift that is fitted to measured formation enthalpies.", "A label such as Mn1 counts that element's sites, in the structure's order.", "The formation energy is relative to bcc Li, Mn's fitted energy, fcc Al and O₂'s fitted energy.", "Its gap is called direct or indirect in the zone of the magnetic cell, which is twice as large as the crystal's primitive cell and folds its bands.", "In our tests on oxides, the gap in r²SCAN with a U missed measured ones by 0.5 eV on average, and was about as often too wide as too narrow.", "r²SCAN+U can choose the wrong magnetic order, or give one to a crystal that really has none.", "With a U, an order of the d orbitals can distort a crystal far more than it really does."], "caution": "Some of these results are doubtful; see the notes after them.", "values": {"formation_energy_eV_per_atom": -2.328, "energy_above_hull_meV_per_atom": 1, "band_gap_eV": 0.97, "gap_is_direct": false, "least_direct_gap_eV": 1.27, "density_g_per_cm3": 4.08, "volume_Å3_per_atom": 9.7, "magnetic_order": "antiferromagnetic", "kind_of_order_is_decided_in_this_method": false, "net_moment_μB_per_formula_unit": 0.0, "dimensions_of_bonding": 3, "is_polar": false, "nearest_neighbours_Å": {"Mn–O": 1.89, "Al–O": 1.9, "Li–O": 1.91}, "neighbours": {"Li": "4 O (1 at 1.91, 2 at 1.94 and 1 at 2.05 Å) [LiO₄ tetrahedron, angles 106 to 114°]", "Mn1": "6 O (4 at 1.94 and 2 at 2.19 Å) [MnO₆ octahedron, uneven bonds, angles 79 to 101°]", "Mn2": "6 O (2 at 1.89, 2 at 1.92 and 2 at 1.93 Å) [MnO₆ octahedron, angles 83 to 97°]", "Al": "6 O (4 at 1.90 and 2 at 1.93 Å) [AlO₆ octahedron, angles 84 to 96°]", "O1 and O3": "2 Mn at 1.92 to 1.94 Å, 1 Al at 1.90 to 1.93 Å and 1 Li at 1.94 to 2.05 Å", "O2": "3 Mn (2 at 1.89 and 1 at 2.19 Å) and 1 Li at 1.91 Å"}, "shortest_distances_of_other_pairs_Å": {"Mn–Al": 2.85, "Mn–Mn": 2.85, "Li–Li": 3.28, "Li–Mn": 3.29, "Li–Al": 3.36}, "lowest_mixture_of_other_formulas": [{"formula": "LiMnAlO4", "space_group": "Imma", "share_of_atoms": 0.5, "formation_energy_eV_per_atom": -2.584, "structure_is_by_analogy": true}, {"formula": "Li5Mn7O16", "space_group": "Pnnm", "share_of_atoms": 0.4, "formation_energy_eV_per_atom": -2.078, "structure_is_from": "the Materials Project"}, {"formula": "Mn3O4", "space_group": "I4_1/amd", "share_of_atoms": 0.1, "formation_energy_eV_per_atom": -2.061}], "energy_above_that_mixture_meV_per_atom": 1}, "structure": {"cell": {"a": 9.892, "b": 5.705, "c": 5.7, "beta": 122.37}, "sites": [["Li", "4i", 0.3875, 0, 0.1317], ["Mn", "2a", 0, 0, 0], ["Mn", "4f", 0.25, 0.25, 0.5], ["Al", "2c", 0, 0, 0.5], ["O", "4i", 0.231, 0, 0.7083], ["O", "4i", 0.2599, 0, 0.2919], ["O", "8j", 0.0214, 0.2232, 0.2736]], "relaxed_in": "r²SCAN+U (U = 1.7 eV on Mn)", "before_relaxation": {"source": "a calculated one, made by putting other elements into a structure from the Materials Project or the Crystallography Open Database and relaxing it with the learned potential PET-OMat", "space_group": "R-3m", "cell": {"a": 5.849, "c": 14.088}, "sites": [["Li", "6c", 0, 0, 0.3798], ["Mn", "9d", 0.5, 0, 0.5], ["Al", "3a", 0, 0, 0], ["O", "6c", 0, 0, 0.2386], ["O", "18h", 0.1476, 0.8524, 0.0864]]}}, "notes_on_the_results": {"notes": ["The crystal's relaxation began in space group R-3m with 14 atoms in the primitive cell, and didn't keep that symmetry.", "Through its 4 O, Li shares corners with 9 Mn and 3 Al. Through its 6 O, each Mn shares edges with 4 Mn and 2 Al, and corners with 6 Li. Through its 6 O, Al shares edges with 6 Mn, and corners with 6 Li.", "No other structure of this formula was found to lie lower.", "The magnetic order is undecided, since the lowest states are too close to rank with confidence.", "The gap depends on the order: in r²SCAN+U and on the same k-points, another state, with a net moment of 10.0 μB per formula unit, has a gap that is 0.43 eV narrower.", "Occupations of the d shells' natural orbitals, out of 1 for each spin, with U = 1.7 eV on Mn: Mn2, majority 1.00, 0.99 × 2, 0.51, 0.49 and minority 0.34, 0.31, 0.13, 0.11, 0.10; Mn1, majority 1.00, 0.99 × 3, 0.47 and minority 0.25, 0.16, 0.08, 0.06, 0.05.", "The electrons with a U may settle in several states, and this is the lowest that a search found in this cell. The orbitals with a U have less symmetry than the starting structure, and the atoms were free to follow."]}, "run_times": {"relaxation_and_ground_state": ["The learned potential PET-OMat, first guess at the structure, which DFT may not use (14 atoms): 9 s on 4 vCPUs (AMD EPYC).", "r²SCAN+U single point, 31 runs (spin-polarised): from 7 s (14 atoms, 120 k-points, light settings) to 48 s (28 atoms, 50 k-points, light settings) on 4 vCPUs, summing to 12 min.", "r²SCAN+U single point, 8 runs (spin-polarised): from 6 s (28 atoms, 98 k-points, light settings) to 80 s (28 atoms, 392 k-points) on 16 vCPUs, summing to 3.1 min.", "r²SCAN+U single point, 3 runs (spin-polarised): from 3 s (28 atoms, 98 k-points, light settings) to 4 s (14 atoms, 700 k-points) on one H100 GPU, summing to 11 s.", "r²SCAN+U search for the lowest filling of the orbitals, 3 runs (spin-polarised, light settings): from 6 s to 40 s (both of those: 14 atoms, 3×3×3 k-mesh) on 4 vCPUs, summing to 59 s.", "r²SCAN+U relaxation (14 atoms, 7×7×7 k-mesh, spin-polarised, 6 steps): 43 s on 4 vCPUs (Intel Xeon 6975P-C).", "r²SCAN+U relaxation, 3 runs (spin-polarised): from 5 s (14 atoms, 700 k-points, 2 steps) to 9 s (14 atoms, 300 k-points, 11 steps) on one H100 GPU, summing to 21 s.", "r²SCAN+U relaxation, 3 runs (spin-polarised): from 25 s (14 atoms, 7×7×7 k-mesh, 11 steps) to 72 s (28 atoms, 160 k-points, 11 steps) on 16 vCPUs, summing to 2.2 min.", "r²SCAN+U single point with band energies (28 atoms, 160 k-points, bands at 154 k-points, spin-polarised): 4 s on one H100 GPU.", "r²SCAN+U single point with band energies (28 atoms, 160 k-points, bands at 25 k-points, spin-polarised): 22 s on 16 vCPUs (AMD EPYC).", "Together these used 2.4 vCPU-hours and 36 s of an H100."]}}